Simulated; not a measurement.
{"material": "amorphous InGaZnO₄", "defect": "interstitial Pt", "method": "These results are calculated by density functional theory, in the hybrid HSE06 unless a key names another functional. The film is modelled by 6 periodic cells, with no surface, which were chosen from 8 for a low energy and a wide gap. First the learned potential PET-MAD-S 1.6 quenched them from the melt at about 60 K/ps, with springs to keep hot anions from pairing. r²SCAN then aged each by keeping whichever of over 100 local disturbances lowered it, and r²SCAN+rVV10 relaxed it to zero stress. Plain r²SCAN then relaxed its atoms once more. Each site is a random hollow of a cell. The film only relaxes about the defect, and isn't melted or annealed with it, so an impurity that was there during growth may be bonded otherwise. The search can move the defect by a bond or more, and to another place at each charge. Our plane-wave PAW DFT code relaxed each charge at fixed volume and spin, first in r²SCAN (500 eV) from distorted starts and from the neighbouring charges' structures, and then in HSE06 (450 eV) from the best of those, at the k-point (¼, ¼, ¼), with Γ too for the band edges. Spin–orbit coupling and zero-point motion are left out. Charged cells have Kumagai and Oba's correction, and vertical levels that of Gake et al., both in our own code, with the film's dielectric constants from perturbation theory in r²SCAN, at Γ in one to three of its cells.", "known_error": "In our tests, mostly on vacancies, H and main-group guests in oxides and nitrides, a site's thermodynamic level in HSE06 moved by 0.05 eV in VASP at the same structures (root mean square), by 0.2 in a cell four times as large, and by 0.2 with 60% more starts, which moved a mean of six sites by 0.1. Most hardly moved, and a few by 1 eV or more. Those starts moved HSE06's vertical levels by 0.4 eV, and formation energies in both HSE06 and r²SCAN by 0.2, apart from two sites in Si₃N₄. Where we compared them, HSE06's gaps of such cells lay from about 1.5 eV under measured ones (SiO₂ and AlN) to about 1 over (Nb₂O₅), so whether a level near an edge is in a real film's gap isn't settled.", "check_against_measurements": "In HSE06, eleven vertical levels in amorphous oxides were 0.9 eV from measured absorption, photoemission and detrapping energies (root mean square), which misses our bar of 0.6, though an absorption also has the attraction that these leave out. The error in a change was 1.2 eV, against 2.1 for predicting none. HSE06's thermodynamic levels in two silicate glasses failed against redox potentials in melts: under 80% of pairs were in order, and changes were worse than predicting none. A melt compensates each charge and these cells don't, and the errors follow the defect's charge, by about 1 eV for each unit.", "definitions": "A level is the Fermi level at which two relaxed charges are equal in energy, whatever barrier lies between them. A vertical level keeps the atoms of its first charge, and has no attraction between electron and hole. Each method's edges are its own highest filled and lowest empty levels of the same cell with nothing added. They can be tail states, and they and the film's own traps can lie on the miscoordinated atoms that a fast quench leaves. U is the level at which a charge gains an electron less that at which it loses one. It is given only at sites where every carrier is on or beside the defect, and the spin on the Pt changes in both steps with no bond between anions made or broken, so its mean needn't be the difference of the mean levels. A carrier counts as spread if under about half of it lies in a sphere of 15 atoms' volume. So small a cell can't hold a shallow, hydrogen-like state. A state with no unpaired electron is spin-restricted. Each method has its own state of each charge, which is the lowest that it found, except that one with a spread carrier has to be 0.7 eV lower to count, and one with a carrier trapped elsewhere 0.5 eV. Charges that weren't tried can be lower, as the film itself can trap further carriers. A bond is any contact within 0.45 Å of the covalent radii's sum that no third atom bridges at over 80°. Formation energies have the Fermi level at the method's own valence edge, and exchange atoms with fcc Pt. They leave out what the glass itself gained, where undoing the defect shows a gain. If the Pt held all the change, its formal valence would be the charge.", "charges_tried": ["+3", "+2", "+1", "0", "−1"], "charges_left_out_as_too_large_for_the_cell": ["+4"], "sites": 6, "levels": [{"charges": "+3/+2", "above_valence_edge_in_hse06_ev": {"mean": 0.82, "standard_deviation": 0.22, "sites": 6}, "below_conduction_edge_in_hse06_ev": {"mean": 1.87, "standard_deviation": 0.23, "sites": 6}, "above_valence_edge_by_site_in_hse06_ev": [0.82, 1.02, 0.59, 1.14, 0.7, 0.64], "above_valence_edge_in_r2scan_ev": {"mean": 0.02, "standard_deviation": 0.26, "sites": 6}}, {"charges": "+2/+1", "above_valence_edge_in_hse06_ev": {"mean": 2.65, "standard_deviation": 0.39, "sites": 6}, "below_conduction_edge_in_hse06_ev": {"mean": 0.04, "standard_deviation": 0.41, "sites": 6}, "above_valence_edge_by_site_in_hse06_ev": [2.87, 2.58, 3.32, 2.18, 2.51, 2.46], "above_valence_edge_in_r2scan_ev": {"mean": 1.64, "standard_deviation": 0.39, "sites": 6}, "notes_on_hse06": ["At 3 of the 6 sites it lies above the conduction edge, so charge +1 is at best metastable."]}, {"charges": "+1/0", "above_valence_edge_in_hse06_ev": {"mean": 2.08, "standard_deviation": 0.29, "sites": 6}, "below_conduction_edge_in_hse06_ev": {"mean": 0.61, "standard_deviation": 0.28, "sites": 6}, "above_valence_edge_by_site_in_hse06_ev": [2.4, 1.84, 2.03, 1.73, 2.08, 2.43], "above_valence_edge_in_r2scan_ev": {"mean": 1.24, "standard_deviation": 0.22, "sites": 6}}, {"charges": "0/−1", "above_valence_edge_in_hse06_ev": {"mean": 3.29, "standard_deviation": 0.11, "sites": 2}, "below_conduction_edge_in_hse06_ev": {"mean": -0.68, "standard_deviation": 0.25, "sites": 2}, "above_valence_edge_by_site_in_hse06_ev": [null, null, 3.21, null, 3.36, null], "above_valence_edge_in_r2scan_ev": {"mean": 2.31, "standard_deviation": 0.03, "sites": 2}, "notes_on_hse06": ["At 4 of the 6 sites there is no value, as a carrier is spread over the cell at charge −1.", "At 2 of the 6 sites it lies above the conduction edge, so charge −1 is at best metastable."]}, {"charges": "+2/0", "above_valence_edge_in_hse06_ev": {"mean": 2.37, "standard_deviation": 0.27, "sites": 6}, "below_conduction_edge_in_hse06_ev": {"mean": 0.32, "standard_deviation": 0.28, "sites": 6}, "above_valence_edge_by_site_in_hse06_ev": [2.63, 2.21, 2.67, 1.96, 2.29, 2.44], "above_valence_edge_in_r2scan_ev": {"mean": 1.44, "standard_deviation": 0.26, "sites": 6}}], "vertical_levels": [{"from_charge": "+3", "to_charge": "+2", "above_valence_edge_in_hse06_ev": {"mean": 2.02, "standard_deviation": 0.27, "sites": 6}, "below_conduction_edge_in_hse06_ev": {"mean": 0.67, "standard_deviation": 0.25, "sites": 6}, "above_valence_edge_by_site_in_hse06_ev": [1.85, 2.25, 1.89, 2.44, 1.75, 1.91]}, {"from_charge": "+2", "to_charge": "+3", "above_valence_edge_in_hse06_ev": {"mean": -0.33, "standard_deviation": 0.17, "sites": 6}, "below_conduction_edge_in_hse06_ev": {"mean": 3.02, "standard_deviation": 0.2, "sites": 6}, "above_valence_edge_by_site_in_hse06_ev": [-0.22, -0.31, -0.51, -0.12, -0.27, -0.54], "notes_on_hse06": ["At all 6 sites it lies within the valence band."]}, {"from_charge": "+1", "to_charge": "+2", "above_valence_edge_in_hse06_ev": {"mean": 0.74, "standard_deviation": 0.38, "sites": 6}, "below_conduction_edge_in_hse06_ev": {"mean": 1.95, "standard_deviation": 0.39, "sites": 6}, "above_valence_edge_by_site_in_hse06_ev": [1.14, 0.93, 0.92, 0.1, 0.51, 0.86]}, {"from_charge": "+1", "to_charge": "0", "above_valence_edge_in_hse06_ev": {"mean": 2.88, "standard_deviation": 0.28, "sites": 2}, "below_conduction_edge_in_hse06_ev": {"mean": -0.14, "standard_deviation": 0.34, "sites": 2}, "above_valence_edge_by_site_in_hse06_ev": [null, null, 3.08, 2.69, null, null], "notes_on_hse06": ["At 4 of the 6 sites there is no value, as a carrier lay away from the defect, the orbital nearest the gap wasn't the defect's, the changed state wasn't found on it, or a calculation failed. The mean leaves such sites out.", "At 1 of the 6 sites it lies within the conduction band."]}, {"from_charge": "0", "to_charge": "+1", "above_valence_edge_in_hse06_ev": {"mean": 0.81, "standard_deviation": 0.28, "sites": 6}, "below_conduction_edge_in_hse06_ev": {"mean": 1.88, "standard_deviation": 0.24, "sites": 6}, "above_valence_edge_by_site_in_hse06_ev": [1.23, 0.36, 0.81, 0.8, 0.72, 0.95]}, {"from_charge": "−1", "to_charge": "0", "above_valence_edge_in_hse06_ev": {"mean": 1.91, "standard_deviation": 0.1, "sites": 2}, "below_conduction_edge_in_hse06_ev": {"mean": 0.69, "standard_deviation": 0.24, "sites": 2}, "above_valence_edge_by_site_in_hse06_ev": [null, null, 1.84, null, 1.99, null], "notes_on_hse06": ["At 4 of the 6 sites there is no value, as a carrier lay away from the defect, the orbital nearest the gap wasn't the defect's, the changed state wasn't found on it, or a calculation failed. The mean leaves such sites out."]}], "u_by_charge_in_hse06_ev": {"+2": {"mean": 1.84, "standard_deviation": 0.56, "sites": 6}, "+1": {"mean": -0.57, "standard_deviation": 0.42, "sites": 6}, "0": {"mean": 1.23, "standard_deviation": 0.07, "sites": 2}}, "states_in_hse06": [{"charge": "+3", "sites_by_where_its_carriers_lie": {"on or beside the defect": 6}, "sites_where_it_is_the_lowest_of_the_charges_tried_somewhere_in_the_gap": 6, "sites_by_unpaired_electrons": {"1": 6}, "sites_by_element_with_most_spin": {"Pt": 5, "O": 1}, "spin_on_the_added_Pt_where_the_state_has_unpaired_electrons": {"mean": 0.51, "standard_deviation": 0.08, "sites": 6}, "bonds_of_the_added_Pt": {"O": {"mean_number": 4.0, "mean_length_angstrom": 1.99}, "Zn": {"mean_number": 0.3, "mean_length_angstrom": 2.71}}, "formation_energy_in_r2scan_ev": {"mean": -0.51, "standard_deviation": 0.48, "sites": 6}}, {"charge": "+2", "sites_by_where_its_carriers_lie": {"on or beside the defect": 6}, "sites_where_it_is_the_lowest_of_the_charges_tried_somewhere_in_the_gap": 6, "sites_by_unpaired_electrons": {"0": 6}, "bonds_of_the_added_Pt": {"O": {"mean_number": 4.0, "mean_length_angstrom": 2.06}, "Zn": {"mean_number": 0.5, "mean_length_angstrom": 2.65}, "In": {"mean_number": 0.2, "mean_length_angstrom": 2.65}}, "formation_energy_in_r2scan_ev": {"mean": -0.49, "standard_deviation": 0.31, "sites": 6}}, {"charge": "+1", "sites_by_where_its_carriers_lie": {"on or beside the defect": 6}, "sites_where_it_is_the_lowest_of_the_charges_tried_somewhere_in_the_gap": 0, "sites_by_unpaired_electrons": {"1": 6}, "sites_by_element_with_most_spin": {"Pt": 6}, "spin_on_the_added_Pt_where_the_state_has_unpaired_electrons": {"mean": 0.58, "standard_deviation": 0.1, "sites": 6}, "bonds_of_the_added_Pt": {"O": {"mean_number": 3.2, "mean_length_angstrom": 2.13}, "Zn": {"mean_number": 1.0, "mean_length_angstrom": 2.64}, "In": {"mean_number": 0.5, "mean_length_angstrom": 2.63}}, "formation_energy_in_r2scan_ev": {"mean": 1.16, "standard_deviation": 0.67, "sites": 6}}, {"charge": "0", "sites_by_where_its_carriers_lie": {"on or beside the defect": 6}, "sites_where_it_is_the_lowest_of_the_charges_tried_somewhere_in_the_gap": 6, "sites_by_unpaired_electrons": {"0": 6}, "bonds_of_the_added_Pt": {"O": {"mean_number": 2.5, "mean_length_angstrom": 2.08}, "Zn": {"mean_number": 1.2, "mean_length_angstrom": 2.58}, "In": {"mean_number": 1.2, "mean_length_angstrom": 2.59}}, "formation_energy_in_r2scan_ev": {"mean": 2.39, "standard_deviation": 0.74, "sites": 6}}, {"charge": "−1", "sites_by_where_its_carriers_lie": {"some spread over the cell": 4, "on or beside the defect": 2}, "sites_where_it_is_the_lowest_of_the_charges_tried_somewhere_in_the_gap": 0, "sites_by_unpaired_electrons": {"1": 2}, "sites_by_element_with_most_spin": {"Pt": 2}, "spin_on_the_added_Pt_where_the_state_has_unpaired_electrons": {"mean": 0.48, "standard_deviation": 0.0, "sites": 2}, "bonds_of_the_added_Pt": {"O": {"mean_number": 1.5, "mean_length_angstrom": 2.17}, "Zn": {"mean_number": 1.5, "mean_length_angstrom": 2.6}, "In": {"mean_number": 1.5, "mean_length_angstrom": 2.61}}, "formation_energy_in_r2scan_ev": {"mean": 5.14, "standard_deviation": 0.76, "sites": 2}}], "film": {"cells": 6, "atoms_in_a_cell": {"Ga": 15, "In": 15, "O": 60, "Zn": 15}, "atoms_of_all_its_cells_by_number_of_bonds_in_r2scan": {"Ga": {"4": 48, "5": 37, "6": 5}, "In": {"5": 43, "6": 47}, "O": {"2": 1, "3": 147, "4": 210, "5": 2}, "Zn": {"3": 1, "4": 60, "5": 28, "6": 1}}, "density_in_r2scan_rvv10_g_per_cm3": 6.09, "static_dielectric_constant_in_r2scan": 12.78, "electronic_dielectric_constant_in_r2scan": 4.14, "gap_in_hse06_ev": 2.69, "gap_in_r2scan_ev": 1.5, "cells_found_to_trap_one_hole_stably_with_nothing_added_in_hse06": "6 of 6", "level_of_that_hole_above_valence_edge_in_hse06_ev": {"mean": 0.62, "standard_deviation": 0.11, "sites": 6}, "cells_found_to_trap_one_electron_stably_with_nothing_added_in_hse06": "0 of 6"}, "run_times": ["a batch of r²SCAN relaxations in our DFT code, 211 runs (105 to 106 atoms): 16 to 1,013 s each on 16 vCPUs (AMD EPYC).", "a batch of r²SCAN single points in our DFT code, 6 runs (105 atoms): 10 to 14 s each on 16 vCPUs (AMD EPYC).", "a batch of HSE06 relaxations in our DFT code, 49 runs (105 to 106 atoms): 90 to 1,065 s each on 16 vCPUs (AMD EPYC).", "a batch of HSE06 single points in our DFT code, 12 runs (105 to 106 atoms): 35 to 1,166 s each on 16 vCPUs (AMD EPYC)."]}